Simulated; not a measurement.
{"formula": "La6RhAu2C", "space_group": "P2_1/c", "property": "Mössbauer parameters", "of": {"nucleus": "197Au"}, "method": {"name": "r²SCAN", "program": "dft", "known_error": "Those of linear gold(I) were 11 to 38% too small, and those of square-planar gold(III) up to 1.9 mm/s off, most of all where the measured one is near zero."}, "notes": ["Spin–orbit coupling is left out, which can move the gradients at and beside Au. In our tests it moved some heavy elements' by next to nothing, and Bi's in Bi₂Se₃ by over half.", "The line was fitted to shifts from −1.47 to +2.45 mm/s, so one outside that range may be further off."], "values": {"sites": {"Au": {"isomer_shift_mm_per_s": null, "quadrupole_splitting_mm_per_s": -1.69, "Vzz_1e21_V_per_m2": -14.5, "asymmetry": 0.8, "Vzz_axis": "at 34° to its shortest bond (to La)"}}}, "structure": {"cell": {"a": 7.081, "b": 7.677, "c": 12.7, "beta": 123.84}, "sites": [["La", "4e", 0.1363, 0.1817, 0.4368], ["La", "4e", 0.2718, 0.7018, 0.4439], ["La", "4e", 0.3793, 0.0314, 0.2615], ["Rh", "2a", 0, 0, 0], ["Au", "4e", 0.2146, 0.09, 0.7565], ["C", "2d", 0.5, 0, 0.5]], "relaxed_in": "r²SCAN", "starting_structure": "a calculated one from the Alexandria database"}, "ground_state": {"method": "r²SCAN", "program": "dft", "energy_above_hull_meV_per_atom": 45, "magnetic_order": "none"}, "notes_on_the_results": {"notes": ["The parameters are for atoms at rest. Velocities are for the γ ray of 77.3 keV. The splitting has the sign of eQVzz, for the ground level's tabulated quadrupole moment Q of +547 mb (Stone, IAEA, INDC(NDS)-0833, 2021).", "At Au the isomer shift comes out as +7.25 mm/s.", "By Löwdin's projections in the DFT code, Au's d orbitals hold 9.56 electrons, and dxy + dx²−y² − (dxz + dyz)/2 − dz² is 0.00, with z along the axis of Vzz. These counts move charge from anions to cations, so they compare only between sites with like neighbours, and to about 0.03 electron. A positive imbalance makes Vzz more positive, but uneven p orbitals, which aren't counted, often outweigh it.", "The isomer shift is against a source in Pt, from the density at the nucleus by a straight line that is fitted to the measured shifts of 12 sites. It misses those by nearly a fifth of their range, so the shift isn't given as a value."]}, "run_times": {"this_property": ["r²SCAN single point with electric field gradients (20 atoms, 336 k-points): 46 s on 16 vCPUs (Intel Xeon).", "r²SCAN single point with electric field gradients on a coarser k-mesh as a check (20 atoms, 168 k-points): 87 s on 4 vCPUs (Intel Xeon).", "r²SCAN single point (20 atoms, 168 k-points): 78 s on 16 vCPUs (Intel Xeon).", "Together these used 39 vCPU-minutes."]}}